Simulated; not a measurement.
{"step": "cyclo[C(CH3)CH2CH2CH2CH]* → cyclo[C(CH3)CH2CH2CHCH]* + H*", "face": "Pt(111)", "about": "Part of a network of reactions for the thermal atomic layer deposition of Pt on itself. The slab was cut from the crystal at rev-vdW-DF2's lattice (a = 3.954 Å), and is 6.8 Å thick, with its lowest 50% of atoms held. In rev-vdW-DF2's tests of this slab with Cl, CO and an adatom, a finer k-mesh than the energies' moved an energy of adsorption by up to 0.02 eV (1.5%), a wider cell (where the site was the same) by 0.03 eV (1.7%), and more held layers by 0.04 eV (2.7%), where the percentages are of those energies' mean size.", "method": "Plane-wave PAW DFT in our DFT code. rev-vdW-DF2 made the structures and vibrations, from starts that learned potentials proposed, and r²SCAN+rVV10, optB88-vdW and RPBE are single points on those structures. optB88-vdW is close kin to rev-vdW-DF2, so their agreement shows little, and RPBE has no dispersion, so it binds large fragments too weakly. A star marks what is adsorbed. Each fragment is alone in its cell on a clean face, where a film that grows is crowded and rough. Energies are electronic, with no zero-point energy unless they say so. The slab is Pt76, with its lowest 38 atoms held, in a cell of 1.29 nm² by 25 Å, with a dipole correction. Its k-mesh is 2×2 shifted for structures and 3×3 shifted for energies, which are extrapolated from a Gaussian smearing of 0.2 eV. Each energy had a search for lower electronic states. rev-vdW-DF2's also tested for a magnet, and the other methods have spin only where it found one. Wavenumbers are with the slab held still, so by the reduced mass the stretch of a bond to one of its atoms is too low, by up to about half where that atom is much the lighter. Reactants and products are each at their lowest found, and apart, from runs that aren't among those timed here. Free molecules and solids were relaxed in rev-vdW-DF2 too, in cells and meshes of their own, and each method has one cutoff for them and the slab. Atoms count as bonded within 1.22 times the sum of their covalent radii plus 0.1 Å, and hollows of different stacking aren't told apart.", "search": "The learned potential PET-MAD began 18 scans and 40 guesses with the bonds half made, and refined the lowest, which it also tried at 24 other places. Another learned potential climbed from 32 copies of the lowest tops. DFT tried 3 of the lowest paths, and a lower one may exist. Moves between sites and conformers are taken to be faster than the step. One calculator jumped between all these structures, which is the likely cause of any warning on its trajectory's energy.", "known_errors": ["Against 15 barriers of small molecules on Ru, Rh, Ir and NiAl, derived from measurements (three are those of functionals that match molecular beams, one of them RPBE), the mean absolute error was 0.41 eV (46% of the mean size) in rev-vdW-DF2, 0.50 (55%) in r²SCAN+rVV10, 0.35 (39%) in optB88-vdW and 0.16 (18%) in RPBE. On average rev-vdW-DF2 put the 7 from the gas 0.56 eV (77%) too low, the 5 splittings on the surface 0.29 eV (31%) too low and the 3 recombinations 0.28 eV (22%) too high. In rev-vdW-DF2, 29 differences between them of over 0.2 eV (0.87 on average) were 58% off, and 86% had the right sign. So rev-vdW-DF2 missed our pass mark (0.2 eV and 25%, with differences under 50% off and 85% right in sign). RPBE met it. Trends between faces are barely tested. No measured case had a halogen, a precursor or a large ligand, or was on Mo or a silicide.", "A random 162 steps were searched again on PET-MAD alone, about three times as hard and from another seed. In rev-vdW-DF2 its top was over 0.1 eV lower (about 14% of a typical barrier) in 24, and that much higher in 11. Only 10 of the lower ones were converged saddles that lead to the products, and those were at most 0.5 eV lower.", "As a test of the program alone, VASP made r²SCAN+rVV10 single points on the same structures for 1099 steps of smaller fragments without spin. Its barriers differed from our DFT code's by a mean 0.004 eV (0.6% of their mean size), and by at most 0.03."], "outcome": "The top is a saddle that was converged on DFT's forces, with a negative curvature along its mode. DFT relaxations from its two sides gave the structures before and after it. Those could stop at 0.05 eV/Å, so either may be a shelf and no true minimum.", "top_above_the_reactants_eV": {"rev-vdW-DF2": 0.67, "r²SCAN+rVV10": 0.64, "optB88-vdW": 0.8, "RPBE": 0.83, "range": "0.19 eV, 26% of their mean size (0.16 eV without RPBE)"}, "top_above_the_free_molecule_eV": {"rev-vdW-DF2": -0.91, "r²SCAN+rVV10": -1.32, "optB88-vdW": -0.8, "RPBE": 0.82, "range": "2.14 eV, 222% of their mean size (0.52 eV without RPBE)", "signs": "differ, but only by RPBE's"}, "reaction_energy_eV": {"rev-vdW-DF2": -0.26, "r²SCAN+rVV10": -0.38, "optB88-vdW": -0.13, "RPBE": -0.06, "range": "0.32 eV, 154% of their mean size (0.25 eV without RPBE)", "signs": "agree"}, "rates": {"about": "By transition-state theory, at kT/h over the highest in free energy of the top and the two sides, with no tunnelling, diffusion or count of equivalent paths. Where two fragments meet, a constant is per site, and is to be multiplied by both coverages. The adsorbate's atoms vibrate harmonically on a rigid slab, with imaginary modes and those under 50 cm⁻¹ raised to that, which understates the entropy of what is loosely bound.", "°C": [200, 300, 400], "forward": {"rev-vdW-DF2_zero_point_change_to_the_top_eV": -0.15, "rev-vdW-DF2_prefactor_over_the_top_at_300_°C_per_s": "7.6e+12", "log10_rate_constant_per_s": {"rev-vdW-DF2": [7.2, 8.3, 9.0], "r²SCAN+rVV10": [7.6, 8.6, 9.3], "optB88-vdW": [5.9, 7.1, 8.1], "RPBE": [5.5, 6.9, 7.8], "range": [2.1, 1.7, 1.5], "range_without_RPBE": [1.7, 1.5, 1.2]}}, "backward": {"rev-vdW-DF2_zero_point_change_to_the_top_eV": 0.02, "rev-vdW-DF2_prefactor_over_the_top_at_300_°C_per_s": "1.1e+13", "log10_rate_constant_per_s": {"rev-vdW-DF2": [2.9, 4.7, 6.0], "r²SCAN+rVV10": [2.0, 3.9, 5.3], "optB88-vdW": [2.9, 4.7, 6.0], "RPBE": [3.3, 5.0, 6.3], "range": [1.3, 1.1, 1.0], "range_without_RPBE": [0.9, 0.8, 0.7]}}, "from_the_gas": {"about": "Of an ideal gas that is trapped at every collision, and then either leaves or takes this step, on 15 sites a nm².", "collisions_per_site_and_s_at_10_Pa": [8900.0, 8100.0, 7500.0], "log10_chance_per_collision": {"rev-vdW-DF2": [0.0, 0.0, 0.0], "r²SCAN+rVV10": [0.0, 0.0, 0.0], "optB88-vdW": [0.0, 0.0, 0.0], "RPBE": [-13.2, -11.8, -10.8], "range": [13.2, 11.8, 10.8], "range_without_RPBE": [0.0, 0.0, 0.0]}}}, "in_rev-vdW-DF2": {"apart": {"cyclo[C(CH3)CH2CH2CH2CH]*": "C to 1 Pt (×2)", "cyclo[C(CH3)CH2CH2CHCH]*": "C to 1 Pt (×3)", "H*": "H to 3 Pt"}, "along_the_path": {"before": {"eV_against_the_top_on_the_structures_mesh": -0.59, "parting_C8–H10_Å": 1.11, "bonded": "C to 1 Pt (×2)"}, "top": {"eV_against_the_top_on_the_structures_mesh": 0.0, "parting_C8–H10_Å": 1.5, "bonded": "C to 1 Pt (×3); H to 1 Pt"}, "after": {"eV_against_the_top_on_the_structures_mesh": -0.89, "parting_C8–H10_Å": 3.89, "bonded": "C to 1 Pt (×3); H to 3 Pt"}}, "at_the_top": {"bonds_to_the_slab_Å": {"C5–Pt(s)": [2.12], "C6–Pt(s)": [2.12], "C8–Pt(s)": [2.32], "H10–Pt(s)": [1.62]}, "own_bonds_Å": {"C1–C5": 1.52, "C5–C6": 1.52, "C6–C8": 1.51, "C8–C11": 1.52, "C5–C14": 1.55, "C11–C14": 1.53}, "bader_charge_e": 0.24, "bader_charges_e": {"C1": 0.02, "C5": -0.03, "C6": -0.05, "C8": -0.07, "C11": 0.04, "C14": 0.02}, "work_function_eV": {"clean": 5.95, "with_it": 4.84}, "d_band_centre_of_the_bonded_atoms_when_clean_eV": -2.18, "largest_move_of_a_slab_atom_Å": 0.19, "wavenumbers_cm-1": "774i 81 111 122 159 219 240 292 332 342 411 447 569 648 665 763 799 874 889 918 926 975 1006 1034 1075 1107 1135 1156 1189 1203 1228 1276 1285 1344 1400 1405 1414 1422 1988 2829 2868 2901 2911 2923 2968 2995 2996 2997", "structure_Å": "C1 0.00 0.00 2.89; H2 0.16 0.25 3.96; H3 -0.60 -0.92 2.85; H4 0.99 -0.21 2.44; C5 -0.70 1.16 2.22; C6 0.14 2.41 2.07; H7 1.07 2.44 2.67; C8 -0.78 3.57 2.34; H9 -0.25 4.48 2.67; H10 -1.61 4.51 1.51; C11 -1.85 3.05 3.30; H12 -2.79 3.62 3.28; H13 -1.43 3.13 4.32; C14 -2.02 1.57 2.92; H15 -2.21 0.93 3.79; H16 -2.90 1.44 2.26; Pt(s) -1.11 0.78 0.17; Pt(s) 1.06 2.52 0.16; Pt(s) -1.47 3.69 0.13"}}, "notes": ["No barrier was sought between the gas and its adsorbed state."], "run_times": ["a search for a fragment's poses with the learned potential PET-MAD (92 atoms): 556 s on 16 vCPUs (AMD EPYC).", "a search for a step's saddles with the learned potential PET-MAD (92 atoms): 1,630 s on 16 vCPUs (Intel Xeon).", "rev-vdW-DF2 search for a saddle and its ends in our DFT code, with the learned potential PET-MAD choosing the steps (92 atoms): 1,916 s on 16 vCPUs (AMD EPYC).", "rev-vdW-DF2 relaxation of a slab in our DFT code (76 atoms): 85 s on 16 vCPUs (Intel Xeon).", "rev-vdW-DF2 single point on a slab in our DFT code, with a search for lower electronic states, 3 runs (76 to 92 atoms): 26 to 721 s each on 16 vCPUs (AMD EPYC).", "r²SCAN+rVV10 single point on a slab in our DFT code, with a search for lower electronic states, 2 runs (76 to 92 atoms): 201 to 943 s each on 16 vCPUs (AMD EPYC, Intel Xeon).", "optB88-vdW single point on a slab in our DFT code, with a search for lower electronic states, 2 runs (76 to 92 atoms): 106 to 280 s each on 16 vCPUs (AMD EPYC, Intel Xeon).", "RPBE single point on a slab in our DFT code, with a search for lower electronic states, 2 runs (76 to 92 atoms): 88 to 115 s each on 16 vCPUs (AMD EPYC, Intel Xeon).", "searches for saddles and their ends with a learned potential, and not DFT (92 atoms): 6 s on one shared H100.", "rev-vdW-DF2 force constants of an adsorbate by finite differences in our DFT code, 3 runs (92 atoms): 1,017 to 1,592 s each on 16 vCPUs (AMD EPYC, Intel Xeon)."]}